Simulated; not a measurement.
{"material": "amorphous Nb₀.₈Ta₀.₂O₂.₅ on GaN", "family": "amorphous insulators on GaN and silicon carbide", "design": {"channel": "GaN", "host": "Nb", "guest": "Ta", "share": 0.2, "nitrogen": 0}, "what": "one cell of amorphous Nb₀.₈Ta₀.₂O₂.₅", "formula": "Nb24Ta6O75", "method": "Quenched from the melt with the learned potential PET-MAD, which also gave the vibrations, and relaxed with its cell in r²SCAN (our DFT code). The gap with vibrations is from one snapshot, so its difference from the gap at rest is noisy. A gap is at Γ. It passes over one filled level for every 20 anions, and up to as many empty ones that are spread over fewer than ten atoms. Our DFT code is version 0.2.0, and VASP is version 6.6.1, in our patched build r10. PET-MAD gives forces in two ways, as the gradient of its energy and by a quicker direct prediction, which needn't agree with it. This cell was quenched with the gradient, and the glasses in the method's own check against measurements with the direct forces. The optical permittivity is from r²SCAN in VASP.", "check_against_measurements": {"summary": "Barriers for holes were compared with 18 photoemission values from three groups, mostly of simple oxides on GaN. A change of insulator within one group's values was 0.63 eV off, against 1.03 eV for predicting no change, but among the metal oxides alone it was hardly better than predicting no change. Barriers for electrons failed the same check (1.6 eV off, no better than no change), and oxynitrides, the interface's own dipole and the other properties are unchecked.", "properties": {"barrier for holes": {"bar": "missed, with an error in a change of 0.63 eV, where 0.5 was allowed and predicting no change gives 1.03", "least_change_taken_as_resolved": "0.65 eV"}}, "failed": {"barrier for electrons": "an error in a change of 1.63 eV, against a bar of 0.50 and 1.60 for predicting no change"}}, "known_limit": "Against 12 measured cases on GaN and SiC, ten of this method's conduction edges were within about 0.8 eV, as often high as low. MgO's was about 3 eV too low, and that of an oxide of Al and Ti 1.5 eV too high. So a change in the barrier for electrons between insulators was no better than predicting none.", "caveats": ["By our own rule, a cell is partly crystallised if its cations' strongest Bragg peak is over half a perfect crystal's. Glassy ones have 0.15 to 0.4 of it, and some lie between.", "The hybrid's gaps of these glasses can miss those of real films by about 2 eV either way. Silica's is 9.9 eV against a measured 8.9 (Afanas'ev and Stesmans, 2000), and MgO's barriers on GaN are 2.3 eV for holes and 0.1 for electrons, against a measured 1.2 and 2.8 (Supardan and colleagues, 2019)."], "quench_ps": 14.7, "partly_crystallised": false, "density_g_cm3": 4.208, "optical_permittivity_zz": 3.787, "gap_ev": {"r2scan": 3.53, "hse06": 4.551, "dielectric_dependent_pbe0": 5.443, "dielectric_dependent_pbe0_with_vibrations": 5.109}, "cations": {"Nb": {"anions_around": 5.083, "median_bond_angstrom": 1.923}, "Ta": {"anions_around": 5.333, "median_bond_angstrom": 1.976}}, "largest_force_left_ev_angstrom": 0.032, "structure_from_learned_potential": {"lattice_angstrom": [[12.199, 0.0, 0.0], [0.0, 12.199, 0.0], [0.0, 0.0, 12.199]], "sites_fractional": [["O", 0.2811, 0.568, 0.635], ["O", 0.7563, 0.3727, 0.7674], ["O", 0.0977, 0.2451, 0.3782], ["O", 0.7027, 0.0786, 0.601], ["O", 0.9028, 0.5553, 0.9111], ["O", 0.6461, 0.8605, 0.4002], ["Nb", 0.2081, 0.4491, 0.1199], ["Nb", 0.5477, 0.1414, 0.219], ["Ta", 0.5995, 0.5938, 0.0842], ["Nb", 0.9931, 0.3653, 0.3447], ["Nb", 0.1542, 0.1853, 0.5371], ["Nb", 0.1928, 0.5744, 0.3608], ["Nb", 0.7952, 0.8723, 0.3616], ["O", 0.0245, 0.1055, 0.5532], ["O", 0.5078, 0.4261, 0.4399], ["O", 0.6885, 0.7572, 0.8876], ["Nb", 0.771, 0.8434, 0.8118], ["O", 0.8815, 0.9745, 0.7038], ["O", 0.2553, 0.1328, 0.4329], ["Ta", 0.072, 0.8369, 0.2633], ["O", 0.2236, 0.4133, 0.7737], ["O", 0.689, 0.9901, 0.0403], ["O", 0.6935, 0.6614, 0.1759], ["Nb", 0.8709, 0.0659, 0.5945], ["O", 0.9902, 0.9191, 0.1465], ["O", 0.4843, 0.0569, 0.7266], ["O", 0.7874, 0.9165, 0.2185], ["O", 0.083, 0.1437, 0.1783], ["O", 0.3876, 0.5482, 0.8237], ["O", 0.6847, 0.5288, 0.9802], ["O", 0.847, 0.5113, 0.1452], ["Nb", 0.8368, 0.4527, 0.0096], ["O", 0.3146, 0.3801, 0.22], ["Ta", 0.0145, 0.2144, 0.0513], ["O", 0.0855, 0.1617, 0.9409], ["O", 0.4956, 0.2799, 0.2787], ["O", 0.6941, 0.4993, 0.3556], ["O", 0.8589, 0.9006, 0.9429], ["Nb", 0.3786, 0.1708, 0.7121], ["O", 0.6852, 0.1372, 0.2463], ["O", 0.4278, 0.756, 0.7947], ["O", 0.156, 0.3309, 0.5845], ["O", 0.4864, 0.0122, 0.2756], ["Nb", 0.1679, 0.6955, 0.0694], ["O", 0.2391, 0.1271, 0.6547], ["O", 0.2807, 0.771, 0.9766], ["O", 0.8609, 0.2171, 0.6518], ["Nb", 0.9939, 0.6588, 0.8428], ["O", 0.6697, 0.9785, 0.8201], ["O", 0.5857, 0.6622, 0.4587], ["Nb", 0.5888, 0.047, 0.9503], ["O", 0.6885, 0.8452, 0.6696], ["O", 0.4208, 0.7365, 0.5716], ["Ta", 0.4415, 0.4236, 0.2927], ["O", 0.1227, 0.9744, 0.333], ["O", 0.796, 0.7104, 0.3678], ["O", 0.2929, 0.0578, 0.2085], ["O", 0.954, 0.8327, 0.3552], ["O", 0.8873, 0.1131, 0.0603], ["O", 0.4055, 0.8196, 0.3487], ["Nb", 0.8561, 0.3668, 0.6227], ["O", 0.6265, 0.1774, 0.8623], ["O", 0.4999, 0.6825, 0.0114], ["O", 0.1186, 0.4627, 0.2742], ["O", 0.4365, 0.8615, 0.1093], ["O", 0.1426, 0.5529, 0.0114], ["Nb", 0.6093, 0.5183, 0.5038], ["Nb", 0.8008, 0.5802, 0.2924], ["Nb", 0.4238, 0.7991, 0.9417], ["O", 0.8958, 0.7468, 0.7697], ["O", 0.1499, 0.7196, 0.3553], ["O", 0.84, 0.9827, 0.4623], ["Nb", 0.509, 0.8054, 0.461], ["O", 0.5165, 0.3877, 0.8644], ["O", 0.1203, 0.3358, 0.0927], ["Nb", 0.175, 0.1088, 0.2925], ["O", 0.0683, 0.7424, 0.9417], ["Nb", 0.3659, 0.9126, 0.2243], ["O", 0.3411, 0.5355, 0.367], ["O", 0.4322, 0.2725, 0.6299], ["O", 0.5183, 0.5001, 0.1814], ["Nb", 0.859, 0.9668, 0.0792], ["O", 0.0472, 0.7152, 0.1597], ["O", 0.7377, 0.4622, 0.5701], ["Nb", 0.3538, 0.4029, 0.8642], ["O", 0.3554, 0.2431, 0.8462], ["O", 0.2426, 0.6045, 0.1804], ["O", 0.9262, 0.5178, 0.3496], ["O", 0.1324, 0.526, 0.4942], ["O", 0.9823, 0.4362, 0.6683], ["O", 0.906, 0.3394, 0.4762], ["Ta", 0.1465, 0.4771, 0.6515], ["O", 0.5127, 0.9316, 0.5501], ["O", 0.725, 0.3341, 0.0035], ["O", 0.3214, 0.4213, 0.0091], ["Nb", 0.4085, 0.6313, 0.6884], ["Ta", 0.6098, 0.9806, 0.6642], ["Nb", 0.6548, 0.3254, 0.869], ["O", 0.5295, 0.5501, 0.6397], ["O", 0.4712, 0.9467, 0.9236], ["O", 0.2253, 0.8378, 0.1849], ["O", 0.5239, 0.1383, 0.0626], ["O", 0.9294, 0.3077, 0.2323], ["O", 0.0903, 0.6005, 0.7407], ["O", 0.9373, 0.3431, 0.9899]]}, "structure_after_r2scan": {"lattice_angstrom": [[12.292, -0.04, -0.059], [-0.04, 12.246, 0.017], [-0.059, 0.017, 11.837]], "sites_fractional": [["O", 0.2856, 0.563, 0.6338], ["O", 0.7682, 0.3831, 0.7977], ["O", 0.0941, 0.2437, 0.3772], ["O", 0.6985, 0.0843, 0.5923], ["O", 0.906, 0.5633, 0.8979], ["O", 0.649, 0.8618, 0.403], ["Nb", 0.2072, 0.448, 0.1081], ["Nb", 0.5404, 0.1374, 0.229], ["Ta", 0.5959, 0.5862, 0.0755], ["Nb", 0.9972, 0.3681, 0.3426], ["Nb", 0.1513, 0.1884, 0.5387], ["Nb", 0.1964, 0.5749, 0.3564], ["Nb", 0.7972, 0.8712, 0.3662], ["O", 0.0203, 0.1137, 0.5593], ["O", 0.5114, 0.4261, 0.4409], ["O", 0.6949, 0.7449, 0.8682], ["Nb", 0.7712, 0.8415, 0.7985], ["O", 0.8762, 0.9846, 0.7081], ["O", 0.255, 0.1396, 0.4316], ["Ta", 0.0727, 0.8357, 0.2697], ["O", 0.2208, 0.4148, 0.7787], ["O", 0.6903, 0.9827, 0.0414], ["O", 0.6903, 0.653, 0.1688], ["Nb", 0.867, 0.0753, 0.5956], ["O", 0.9912, 0.9169, 0.1475], ["O", 0.4915, 0.0791, 0.7237], ["O", 0.7907, 0.9138, 0.2194], ["O", 0.0829, 0.1438, 0.1717], ["O", 0.402, 0.5337, 0.8231], ["O", 0.6804, 0.5193, 0.9695], ["O", 0.8536, 0.5191, 0.1325], ["Nb", 0.8383, 0.4567, 0.9944], ["O", 0.3077, 0.3797, 0.2218], ["Ta", 0.0088, 0.2154, 0.0432], ["O", 0.0722, 0.1616, 0.9272], ["O", 0.487, 0.2767, 0.2823], ["O", 0.7009, 0.4966, 0.3525], ["O", 0.8559, 0.8955, 0.9383], ["Nb", 0.3694, 0.1731, 0.7344], ["O", 0.6756, 0.1333, 0.2639], ["O", 0.4246, 0.7494, 0.7923], ["O", 0.1543, 0.3309, 0.5863], ["O", 0.4783, 0.0085, 0.2881], ["Nb", 0.1652, 0.6986, 0.068], ["O", 0.241, 0.1281, 0.6582], ["O", 0.281, 0.7696, 0.9752], ["O", 0.8505, 0.2239, 0.6592], ["Nb", 0.9962, 0.668, 0.8319], ["O", 0.665, 0.9715, 0.8159], ["O", 0.5875, 0.6611, 0.4514], ["Nb", 0.5919, 0.0439, 0.9515], ["O", 0.6898, 0.8527, 0.6527], ["O", 0.4278, 0.7303, 0.5682], ["Ta", 0.4369, 0.4213, 0.2916], ["O", 0.1279, 0.9744, 0.3348], ["O", 0.7983, 0.7093, 0.3634], ["O", 0.2928, 0.058, 0.204], ["O", 0.9571, 0.8334, 0.3644], ["O", 0.8853, 0.1106, 0.0582], ["O", 0.403, 0.8116, 0.3457], ["Nb", 0.8599, 0.3723, 0.6288], ["O", 0.6484, 0.1711, 0.8724], ["O", 0.5052, 0.6874, 0.0068], ["O", 0.1174, 0.4629, 0.2698], ["O", 0.4355, 0.8649, 0.1081], ["O", 0.1409, 0.5568, 0.0043], ["Nb", 0.6153, 0.5193, 0.5001], ["Nb", 0.8053, 0.5797, 0.2858], ["Nb", 0.4225, 0.8011, 0.9401], ["O", 0.9013, 0.7554, 0.7528], ["O", 0.1547, 0.7206, 0.3603], ["O", 0.8422, 0.9873, 0.4625], ["Nb", 0.5107, 0.8043, 0.4584], ["O", 0.517, 0.3647, 0.8846], ["O", 0.1182, 0.3351, 0.0828], ["Nb", 0.1764, 0.1093, 0.2883], ["O", 0.0669, 0.7494, 0.9395], ["Nb", 0.3618, 0.9116, 0.225], ["O", 0.3422, 0.5352, 0.3702], ["O", 0.4011, 0.3114, 0.6923], ["O", 0.5128, 0.4945, 0.1756], ["Nb", 0.8614, 0.9635, 0.0769], ["O", 0.0466, 0.714, 0.1633], ["O", 0.7401, 0.4619, 0.5788], ["Nb", 0.3611, 0.3889, 0.8536], ["O", 0.3398, 0.2177, 0.8768], ["O", 0.2419, 0.6035, 0.1788], ["O", 0.9286, 0.5192, 0.3476], ["O", 0.1326, 0.5216, 0.4909], ["O", 0.9867, 0.4399, 0.6788], ["O", 0.9117, 0.3451, 0.4818], ["Ta", 0.1467, 0.4796, 0.6538], ["O", 0.5041, 0.9314, 0.5498], ["O", 0.7284, 0.333, 0.0264], ["O", 0.3187, 0.4169, 0.0027], ["Nb", 0.4133, 0.6243, 0.6877], ["Ta", 0.6075, 0.9868, 0.6583], ["Nb", 0.6618, 0.3213, 0.8883], ["O", 0.5372, 0.5507, 0.6381], ["O", 0.4705, 0.9462, 0.9147], ["O", 0.2224, 0.8378, 0.1813], ["O", 0.526, 0.131, 0.0672], ["O", 0.9307, 0.3116, 0.2276], ["O", 0.0965, 0.6116, 0.7322], ["O", 0.9344, 0.3445, 0.9794]]}, "run_times": ["r²SCAN and HSE06 on the channel's crystal in our DFT code (4 atoms): 11 s on 16 vCPUs (Intel Xeon).", "melt and quench of the insulator on the channel with PET-MAD, 10 runs (282 atoms): 651 to 2,253 s each on 16 vCPUs (AMD EPYC, Intel Xeon).", "r²SCAN relaxation of the stack in our DFT code, 10 runs (372 atoms): 413 to 1,036 s each on 16 vCPUs (AMD EPYC, Intel Xeon).", "melt, quench and vibrations of the glass with PET-MAD, on its energy's gradient, 6 runs (105 atoms): 2,993 to 3,252 s each on 4 vCPUs (AMD EPYC).", "r²SCAN relaxation of the glass in our DFT code, 6 runs (105 atoms): 166 to 667 s each on 16 vCPUs (AMD EPYC, Intel Xeon).", "levels of the glass in our DFT code, once with HSE06 and twice with dielectric-dependent PBE0, 6 runs (105 atoms): 359 to 580 s each on 16 vCPUs (AMD EPYC, Intel Xeon)."]}